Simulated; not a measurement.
{"formula": "Ti2RhGe2", "space_group": "C2/m", "property": "optical response and colour of a metal", "method": {"name": "r²SCAN", "program": "dft", "known_error": "In our tests on 21 metals, its reflectance near 633 nm missed the measured one by 4 percentage points in the median, but by 19 to 28 in copper, TiN and AuAl₂, and in an earlier test by 38 in VN."}, "notes": ["The spectrum is that of independent particles, without local fields or spin–orbit coupling. The free electrons' damping isn't calculated, but taken as 0.1 eV. The transitions between bands are smeared by 0.1 eV, and their lifetimes, which would smooth peaks and dips, are left out.", "A reflectance is a flat surface's at normal incidence, and the colour is that of its mirror reflection in daylight. They and ε are means over polarisations. The film is free-standing and has that mean ε, and the sunlight is AM1.5G. The sphere is far smaller than the wavelength, and a value for a range is a mean over photon energy.", "The lowest plasmon is taken as the first energy at which ε₁ rises through zero with an ε₂ under 2, or under 5 if that zero is sharp. The strongest peak of energy loss can lie far higher. Over 8 eV ε₁ often grazes zero, so the plasmon can be many eV wide, and another zero could have counted. Its energy hasn't been tested against measurement."], "structure": {"cell": {"a": 9.88, "b": 3.928, "c": 9.137, "beta": 117.36}, "sites": [["Ti", "4i", 0.0009, 0, 0.3266], ["Ti", "4i", 0.177, 0, 0.0983], ["Rh", "4i", 0.2865, 0, 0.6362], ["Ge", "4i", 0.3629, 0, 0.4143], ["Ge", "4i", 0.4615, 0, 0.1165]], "relaxed_in": "r²SCAN", "starting_structure": "a calculated one from the Alexandria database"}, "values": {"unscreened_plasma_energy_of_free_electrons_eV": 2.88, "least_unscreened_plasma_energy_over_polarisations_eV": 2.73, "polarisation_of_plasmon_and_onset": "in the direction in which the crystal conducts best", "lowest_plasmon_eV": 18.5, "interband_onset_eV": null, "reflectance_percent": {"450 nm": 47, "550 nm": 51, "633 nm": 53, "650 nm": 54}, "permittivity_at_633_nm": {"ε1": 1.7, "ε2": 21}, "interband_ε2": {"0.5 eV": 50, "0.75 eV": 35, "1 eV": 35, "1.25 eV": 31, "1.5 eV": 27, "2 eV": 21, "3 eV": 13, "5 eV": 12}, "colour_CIELAB": {"L*": 77, "a*": 0, "b*": 4, "C*": 4}, "sunlight_absorbed_by_an_opaque_piece_percent": 45, "daylight_through_a_10_nm_film_percent": 24, "width_of_hyperbolic_range_eV": 0.0, "absorption_of_a_small_sphere_in_water_um2_per_um3": {"400 to 700 nm": 15, "700 to 1350 nm": 4.7}, "mean_interband_ε2_from_800_to_2500_nm": 34}, "ground_state": {"method": "r²SCAN", "program": "dft", "energy_above_hull_meV_per_atom": 95, "magnetic_order": "none"}, "notes_on_the_results": {"notes": ["The free electrons' plasma energy is 2.88 eV (3.1 perpendicular to the bc plane, 2.8 along c and 2.7 along b). The plasmon is given for light polarised in the direction in which the crystal conducts best. That polarisation's ε₁ first rises through zero at 0.64 eV, but with an ε₂ of 39 that is too damped to count as a plasmon. The lowest zero that is sharp, or has little loss, is the plasmon at 18.50 eV.", "For light polarised in the direction in which the crystal conducts best, the ε₂ of the transitions between bands is already over 1 at 0.3 eV, the lowest energy that is looked at, so no onset is given. A clear window, in which it stays under 1 just above the plasmon, is looked for only where the plasmon lies under 5 eV.", "At 633 nm, depending on the polarisation, the reflectance runs from 51 to 55%, a contrast of 3 points by the unrounded values.", "The absorption of a small sphere of it in water has no strong, clear peak between 0.5 and 5 eV, but rises to 43 μm² per μm³ by 5 eV. The sphere's plasmon needs ε₁ near −3.5 and a small ε₂.", "From 4.44 eV to 5.14 eV, ε₁ is negative for one polarisation and positive for another, and that is the widest of several such stretches. But to count as hyperbolic it has to be larger in size than ε₂ in both, and no such range is 0.05 eV wide. Within that stretch it comes nearest at 4.88 eV, where ε is −1.6 + 12i at 52° from a and 1.5 + 11i at 25° from c."]}, "run_times": {"this_property": ["r²SCAN single point with independent-particle optics (10 atoms, 450 k-points, 149 bands, k·p interpolation between the k-points): 64 s on 16 vCPUs (Intel Xeon)."]}}